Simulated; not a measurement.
{"formula": "Ba6Ag2Al", "space_group": "Fmmm", "property": "orbital make-up of the electronic states", "method": {"name": "r²SCAN+rVV10, with Löwdin's projections of the states", "program": "our DFT code", "known_error": "In our tests on 61 crystals, our DFT code and VASP agreed within 0.05 eV on a centre and 1 point on a share nine times in ten, but another choice of orbitals often changes a share by 10 to 60% of itself, and typically moves a centre by 0.1 eV, or by 0.3 for an early metal's d and 0.7 for a metal's p."}, "notes": ["Our DFT code projects the states on free atoms' orbitals, made orthogonal by Löwdin's method, and our own script averages over energy, so counts and shares are approximate.", "A shell's centre is the mean energy of the middle 80% of its filled states, over all its element's atoms, and its marks are the means around their 10% and 90% points. Its count includes its share of the bonds, so a formally empty shell has one too.", "Energies are from the Fermi level, and states are counted down to −12 eV, or −17 for Ba 5p and Al 3p. A shell may have gaps between its marks, so its centre is a mean and needn't be a level. Weight in a distant band can pull a mark far out, and the centre too.", "Densities of states are of both spins, and are converged to about 5%, except beside narrow peaks and in dips. Those at the Fermi level are averaged over about 0.1 eV, so beside a steep edge they take in its tail.", "The rest of the states lies in shells that aren't named, such as most elements' outer s, or in no orbital, as between the atoms. Most metals' empty p shells aren't projected on, so their neighbours' counts and shares take in part of that weight.", "The empty d shell of Ba is projected on for the shares, and not for the counts.", "The d shell of Ba is wide enough to take in part of the neighbours' states, so its weight at the Fermi level can be too high.", "These states are calculated without spin–orbit coupling, which would split Ba 5p."], "caution": "The crystal's structure or ground state is in some doubt; see the notes after the results.", "values": {"filled_shells": {"Ba 5p": {"electrons_per_atom": 6.0, "centre_eV": -14.39, "lower_mark_eV": -14.7, "upper_mark_eV": -14.1}, "Ag 4d": {"electrons_per_atom": 9.9, "centre_eV": -4.81, "lower_mark_eV": -4.9, "upper_mark_eV": -4.7}, "Al 3p": {"electrons_per_atom": 3.3, "centre_eV": -0.83, "lower_mark_eV": -4.0, "upper_mark_eV": -0.3}}, "states_at_the_fermi_level_per_eV_per_atom": 0.92, "mean_states_per_eV_per_atom_in_ranges_from_the_fermi_level": {"−1.5 to 0 eV": 0.77, "−0.3 to 0 eV": 0.79, "0 to 0.3 eV": 0.93, "0 to 1.5 eV": 1.15}, "shares_at_the_fermi_level_percent": {"Ba 5d": 68, "Al 3p": 9, "Ag 4d": 1, "the rest": 22}, "states_at_the_fermi_level_per_eV_per_atom_of_its_element": {"Ba 5d": 0.93, "Ag 4d": 0.038, "Al 3p": 0.78}}, "structure": {"cell": {"a": 5.851, "b": 15.304, "c": 17.473}, "sites": [["Ba", "8h", 0, 0.371, 0], ["Ba", "16m", 0, 0.125, 0.1683], ["Ag", "8i", 0, 0, 0.3387], ["Al", "4a", 0, 0, 0]], "relaxed_in": "r²SCAN+rVV10", "starting_structure": "a calculated one from the Alexandria database"}, "ground_state": {"method": "r²SCAN+rVV10", "program": "our DFT code", "energy_above_hull_meV_per_atom": 17, "magnetic_order": "ferromagnetic", "kind_of_order_is_decided_in_this_method": false}, "notes_on_the_results": {"notes": ["Within 1.5 eV of the Fermi level the density of states, per eV and atom and averaged over about 0.1 eV, is highest (1.84) at the upper end of that range. Within 1.5 eV of the Fermi level it is lowest (0.18) at the lower end of that range.", "The remaining notes are on the crystal's structure and ground state.", "The magnetic order is undecided, since no order with opposed spins was tried. DFT often gives a metal weak moments that the real one lacks, so this one's may not be real."]}, "run_times": {"this_property": ["Our DFT code, r²SCAN+rVV10 single point with density of states, 8 runs (9 atoms, 13×13×13 k-mesh for the density of states, spin-polarised): from 3.7 min to 10 min (both of those: 7×7×7 k-mesh) on 16 vCPUs (AMD EPYC), summing to 53 min.", "Of these, the runs added for the analysis of the shells (methods run: r²SCAN+rVV10) used 7.0 vCPU-hours.", "Of these, the runs added for the analysis of the Fermi level (methods run: r²SCAN+rVV10) used 7.2 vCPU-hours.", "A calculation may also rest on runs that weren't added for it."]}}